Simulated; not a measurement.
{"film": "organosilicate glass (SiCOH) with CH₂ as a quarter of its bridges", "guest": "Ga", "charge": "+1", "method": "Plane-wave PAW DFT in our DFT code, at Γ, in fixed periodic cells with one added atom of the guest. Many starts were proposed by a learned potential, and r²SCAN found every structure here, with a cutoff of 330 eV, coarse grids and a held total spin. Energies are single points at those structures, with a free spin and the program's search for lower electronic states, in r²SCAN, r²SCAN+rVV10 and PBEsol at 570 eV, and in HSE06 and DD-PBE0 at 510 eV. (The cutoffs are smooth, and the program's warnings quote their upper ends, 10% higher.) Another method may prefer another site, spin or path than r²SCAN's. DD-PBE0 is PBE0 with 1/ε∞ of exact exchange, here 0.44. A full shell with a wide gap was tested for a magnetic state only in r²SCAN. There is no spin–orbit coupling, and no thermal or zero-point term. A cell's highest filled and lowest empty Kohn–Sham levels are given where they lie at the guest, shifted for its images, which can put them outside the gap.", "cells": "The film is modelled by 5 periodic cells, with no surface, which were chosen from 12 for a low energy and a wide gap. Each was built from chosen groups, with no dangling bond, by Wooten, Winer and Weaire's bond switching on our own rough springs, at a chosen 1.75 g/cm³, so its chemistry is assumed, and a deposited film has more defects. The learned potential PET-MAD-S 1.6 then relaxed each, with or without a brief anneal, and kept whichever of 50 or more local disturbances lowered it, and r²SCAN+rVV10 relaxed it to zero stress. This record uses 3 of them.", "check_against_measurements": "This film and charge haven't been checked. In the method's main check, which it missed, singly charged ions' barriers in SiO₂ and As₂Se₃ were about a quarter too low. Six looser comparisons were from 56% too low to 31% too high, and four disputed or doubtful measurements were missed by factors of 2 to 9.", "known_errors": "Cells' barriers scatter by a median 21% of their mean. A missed chain leaves a barrier too high, and a missed site too low. Searched twice as hard from another seed, 11 barriers under 2.8 eV moved by a mean of 7% (37% at worst). Higher ones are usually too high: 11 moved by a mean of 12% (39% at worst), mostly downwards. The RPA, at r²SCAN's structures, differed from 113 full shells' barriers by a mean of 4%, and VASP's r²SCAN from 14 barriers by 1%. In cells four times as large, 9 barriers at charge +1 moved by a mean of 1.4%, and 3 other saddles weren't found again. Real films have rarer and deeper traps, and other defects, than a few small cells do.", "film_alone": {"atoms_in_a_cell": {"Si": 32, "C": 16, "O": 48, "H": 32}, "density_g_per_cm3": 1.85, "r²SCAN_permittivity_at_Γ_as_a_median_of_three_cells": {"static": 3.51, "optical": 2.25}, "gap_at_Γ_eV": {"r²SCAN": 5.6, "r²SCAN+rVV10": 5.43, "PBEsol": 5.04, "HSE06": 6.34, "DD-PBE0": 8.67}}, "definitions": "A cell's barrier is the highest top on the lowest chain of hops found that takes the guest from its lowest site to a site at least 10 Å away, and counts from the lowest site. The search, in r²SCAN, pulled the guest from the low sites in many directions, ran elastic bands between some of them, converged the saddles that mattered, and relaxed to both sides of each. The other methods were run only at the first site and r²SCAN's one or two highest tops, so they can miss their own highest. It's that atom's own barrier, with no field and no other defect. The charge is the whole cell's, and the barrier has no correction for its images. The film's strain energy is that of its atoms as they stand, with the guest taken away, over the untouched film. Its lasting change compares the last site with the first, each emptied and relaxed. Two of the film's atoms count as bonded up to 0.33 Å over their covalent radii's sum, unless both are Si, Ge, B or P and they share two or more N, O or C neighbours. A bond is listed as broken or made only if their distance also changes by over 0.5 Å, and a metal's contacts with metals, Si or Ge aren't listed.", "this_charge's_mean_energy_over_the_stablest_at_mid-gap_eV": {"r²SCAN": 0.0, "HSE06": 0.0}, "mean_barrier_eV": {"r²SCAN": 0.72, "r²SCAN+rVV10": 0.7, "PBEsol": 0.6, "HSE06": 0.75, "DD-PBE0": 0.75}, "methods_spread_percent_of_r²SCAN's": 21, "methods_agree_on_the_cells'_order": true, "rates": {"about": "log₁₀ of the rate a second of such a move, from each method's mean barrier, with an assumed prefactor of 10¹³ a second, no field, and the film and the charge unchanged. An error of 0.2 eV is 1.5 powers of ten at 400 °C.", "100 °C": {"r²SCAN": 3.3, "r²SCAN+rVV10": 3.5, "PBEsol": 4.9, "HSE06": 2.9, "DD-PBE0": 2.9, "r²SCAN's_slowest_and_fastest_cells": [1.8, 4.9]}, "400 °C": {"r²SCAN": 7.6, "r²SCAN+rVV10": 7.8, "PBEsol": 8.5, "HSE06": 7.4, "DD-PBE0": 7.4, "r²SCAN's_slowest_and_fastest_cells": [6.8, 8.5]}}, "by_cell": {"cell 1": {"search": "168 pulls and 7 bands met 29 sites and 8 converged saddles, in 5,246 force calls, of which the last 3,659 gained little or nothing.", "barrier_eV": {"r²SCAN": 0.83, "r²SCAN+rVV10": 0.79, "PBEsol": 0.68, "HSE06": 0.91, "DD-PBE0": 0.87, "r²SCAN in VASP 6.6.1": 0.83}, "r²SCAN": {"lowest_site": {"film's_bonds_changed": "none", "neighbours_Å": "O 2.32", "guest's_Bader_charge_e": 0.85, "cell's_moment_μB": 0, "lowest_empty_level": {"over_the_film's_valence_edge_eV": 3.18, "share_on_the_guest": 0.67}, "film's_strain_energy_eV": 0.36, "atoms_within_3.6_Å_of_the_guest_xyz": "O 1.36 -1.62 0.94; O -0.61 0.95 2.24; O -1.16 2.68 0.40; O 2.74 -0.82 -1.14; H -1.28 -2.75 0.70; Si -0.54 2.59 1.91; Si 2.82 -1.73 0.20; Si 0.70 -2.60 2.18"}, "highest_top": {"distance_from_the_lowest_site_Å": 7.6, "film's_bonds_changed_since_then": "none", "neighbours_Å": "O 2.25, O 2.36", "guest's_Bader_charge_e": 0.83, "cell's_moment_μB": 0, "highest_filled_level": {"over_the_film's_valence_edge_eV": -0.77, "share_on_the_guest": 0.43}, "lowest_empty_level": {"over_the_film's_valence_edge_eV": 3.26, "share_on_the_guest": 0.59}, "film's_strain_energy_eV": 0.57, "atoms_within_3.6_Å_of_the_guest_xyz": "O -0.57 0.78 -2.04; O 1.72 -0.26 -1.59; O -2.12 1.11 0.77; H -0.20 -1.41 2.13; H -0.02 0.21 2.76; C -0.72 -0.62 2.68; O 2.51 -1.33 0.70; Si 1.01 0.84 -2.64; Si -2.33 -0.13 1.88; O -2.53 -0.93 -1.61; Si 2.99 -0.94 -0.81; Si -2.06 0.26 -2.58; H 1.15 2.87 -1.40; H -2.36 -2.42 1.10"}, "hops": [{"top_eV": 0.58, "neighbours_at_the_top_Å": "O 2.29", "next_site_eV": 0.24, "neighbours_there_Å": "O 2.24", "guest_moves_Å": 6.6, "film's_largest_move_Å": 0.4, "lesser_sites_passed": 2}, {"top_eV": 0.83, "neighbours_at_the_top_Å": "O 2.25, O 2.36", "next_site_eV": 0.44, "neighbours_there_Å": "O 2.29, O 2.35", "guest_moves_Å": 3.2, "film's_largest_move_Å": 0.3}, {"top_eV": 0.59, "neighbours_at_the_top_Å": "O 2.21", "next_site_eV": 0.32, "neighbours_there_Å": "O 2.27, O 2.34", "guest_moves_Å": 2.6, "film's_largest_move_Å": 0.4}], "film's_bonds_changed_at_the_end": "none", "lasting_change_in_the_film_eV": 0.0}}, "cell 2": {"search": "211 pulls and 5 bands met 32 sites and 8 converged saddles, in 6,080 force calls, of which the last 3,756 gained little or nothing.", "barrier_eV": {"r²SCAN": 0.6, "r²SCAN+rVV10": 0.61, "PBEsol": 0.55, "HSE06": 0.59, "DD-PBE0": 0.58}, "r²SCAN": {"lowest_site": {"film's_bonds_changed": "none", "neighbours_Å": "O 2.29, O 2.29", "guest's_Bader_charge_e": 0.84, "cell's_moment_μB": 0, "lowest_empty_level": {"over_the_film's_valence_edge_eV": 3.65, "share_on_the_guest": 0.63}, "film's_strain_energy_eV": 0.43, "atoms_within_3.6_Å_of_the_guest_xyz": "O -0.45 0.81 -2.09; O -0.44 2.25 -0.15; H 1.91 -2.13 0.27; O 2.31 0.39 -1.80; Si -0.40 2.43 -1.81; H -2.02 0.32 2.37; H -2.21 -1.42 2.05; O -2.44 -0.72 -2.25; Si -1.27 -0.11 -3.17; C 2.91 -1.84 -0.07; H 3.25 -1.05 0.61; Si -0.56 3.35 1.05; Si 2.88 -1.14 -1.78; O -0.27 -3.07 -1.83"}, "highest_top": {"distance_from_the_lowest_site_Å": 7.2, "film's_bonds_changed_since_then": "none", "neighbours_Å": "O 2.27, O 2.39", "guest's_Bader_charge_e": 0.85, "cell's_moment_μB": 0, "lowest_empty_level": {"over_the_film's_valence_edge_eV": 2.96, "share_on_the_guest": 0.66}, "film's_strain_energy_eV": 0.49, "atoms_within_3.6_Å_of_the_guest_xyz": "O -2.04 0.23 -0.96; O 0.04 0.19 -2.38; H 0.61 -0.70 2.30; H 1.91 1.48 -0.85; Si -1.53 0.54 -2.52; C 2.57 1.07 -1.62; H 0.62 -2.45 2.05; Si 1.64 0.01 -2.83; C 0.88 -1.66 2.76; Si -3.46 0.53 -0.13; O 1.85 -1.58 -2.56; H -1.91 -0.51 2.97"}, "hops": [{"top_eV": 0.1, "neighbours_at_the_top_Å": "O 2.28", "next_site_eV": 0.04, "neighbours_there_Å": "O 2.39", "guest_moves_Å": 2.4, "film's_largest_move_Å": 0.1}, {"top_eV": 0.21, "neighbours_at_the_top_Å": "O 2.48", "next_site_eV": 0.14, "neighbours_there_Å": "O 2.15", "guest_moves_Å": 3.6, "film's_largest_move_Å": 0.3, "lesser_sites_passed": 1}, {"top_eV": 0.6, "neighbours_at_the_top_Å": "O 2.27, O 2.39", "next_site_eV": 0.33, "neighbours_there_Å": "O 2.25, O 2.36", "guest_moves_Å": 5.4, "film's_largest_move_Å": 0.3, "lesser_sites_passed": 1}], "film's_bonds_changed_at_the_end": "none", "lasting_change_in_the_film_eV": 0.0}}, "cell 3": {"search": "142 pulls and 8 bands met 22 sites and 10 converged saddles, in 4,289 force calls, of which the last 3,607 gained little or nothing.", "barrier_eV": {"r²SCAN": 0.73, "r²SCAN+rVV10": 0.71, "PBEsol": 0.56, "HSE06": 0.76, "DD-PBE0": 0.78}, "r²SCAN": {"lowest_site": {"film's_bonds_changed": "none", "neighbours_Å": "O 2.21", "guest's_Bader_charge_e": 0.83, "cell's_moment_μB": 0, "lowest_empty_level": {"over_the_film's_valence_edge_eV": 3.44, "share_on_the_guest": 0.6}, "film's_strain_energy_eV": 0.43, "atoms_within_3.6_Å_of_the_guest_xyz": "O 1.58 -0.54 1.45; O 0.06 2.43 0.53; O 2.23 1.57 -0.52; H 1.78 -0.77 -2.23; O 1.32 -2.69 -0.10; H -1.94 -1.85 -1.56; Si 1.23 2.86 -0.53; Si 2.24 -2.04 1.08; O 1.07 1.74 2.81; Si 2.01 0.42 2.82; Si 0.04 2.80 2.15"}, "highest_top": {"distance_from_the_lowest_site_Å": 7.3, "film's_bonds_changed_since_then": "none", "neighbours_Å": "O 2.33, O 2.40", "guest's_Bader_charge_e": 0.84, "cell's_moment_μB": 0, "lowest_empty_level": {"over_the_film's_valence_edge_eV": 3.61, "share_on_the_guest": 0.6}, "film's_strain_energy_eV": 0.47, "atoms_within_3.6_Å_of_the_guest_xyz": "O 1.32 0.22 1.90; O 0.12 2.30 -0.66; O -2.22 1.12 -0.77; O 0.23 -2.37 -1.23; O 1.07 -2.27 1.31; O -2.00 -1.21 -1.87; Si -1.50 2.57 -0.57; Si 1.03 -1.26 2.60; Si -0.61 -1.80 -2.50; Si 1.25 -3.01 -0.13; O 0.22 -0.60 -3.23; Si 1.39 1.76 2.53; Si -2.92 0.12 -1.86; O -0.46 -1.27 3.20; O -0.16 2.17 2.75"}, "hops": [{"top_eV": 0.24, "neighbours_at_the_top_Å": "O 2.14", "next_site_eV": 0.15, "neighbours_there_Å": "O 2.18", "guest_moves_Å": 2.6, "film's_largest_move_Å": 0.5}, {"top_eV": 0.23, "top_is": "a site with next to no barrier beside it", "neighbours_at_the_top_Å": "O 2.42", "next_site_eV": 0.14, "neighbours_there_Å": "O 2.18", "guest_moves_Å": 0.8, "film's_largest_move_Å": 0.2, "lesser_sites_passed": 1}, {"top_eV": 0.57, "neighbours_at_the_top_Å": "none (the nearest is O at 2.51)", "next_site_eV": 0.27, "neighbours_there_Å": "O 2.41", "guest_moves_Å": 4.3, "film's_largest_move_Å": 0.5, "lesser_sites_passed": 1}, {"top_eV": 0.73, "neighbours_at_the_top_Å": "O 2.33, O 2.40", "next_site_eV": 0.06, "neighbours_there_Å": "O 2.22", "guest_moves_Å": 4.8, "film's_largest_move_Å": 0.5}, {"top_eV": 0.24, "top_is": "a site with next to no barrier beside it", "neighbours_at_the_top_Å": "O 2.28, O 2.41", "next_site_eV": 0.24, "neighbours_there_Å": "O 2.28, O 2.41", "guest_moves_Å": 1.7, "film's_largest_move_Å": 0.3}], "film's_bonds_changed_at_the_end": "none", "lasting_change_in_the_film_eV": 0.0}}}, "run_times": ["further relaxations at one charge, in r²SCAN at the searches' cutoff, in our DFT code, 3 runs (129 atoms): 631 to 1,551 s each on 8 vCPUs (AMD EPYC, AMD EPYC 9755).", "a stretch of the search for hops, in r²SCAN at the searches' cutoff, in our DFT code, 6 runs (129 atoms): 653 to 7,441 s each on 16 vCPUs (AMD EPYC, AMD EPYC 9755, Intel Xeon).", "single points in r²SCAN, with the search for lower states, in our DFT code, 7 runs (128 to 129 atoms): 75 to 715 s each on 8 vCPUs (AMD EPYC, Intel Xeon).", "single points in r²SCAN, then r²SCAN+rVV10, then PBEsol, with the search for lower states, in our DFT code, 7 runs (129 atoms): 78 to 248 s each on 8 vCPUs (AMD EPYC, Intel Xeon).", "single points in HSE06, then DD-PBE0, with the search for lower states, in our DFT code, 7 runs (129 atoms): 105 to 473 s each on 16 vCPUs (AMD EPYC, Intel Xeon).", "relaxations of the film with the guest taken out, in r²SCAN at the searches' cutoff, in our DFT code, 3 runs (128 atoms): 184 to 206 s each on 4 vCPUs (Intel Xeon)."]}